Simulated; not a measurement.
{"formula": "BaIr2P2", "space_group": "I4/mmm", "property": "plasma frequency and Fermi velocity", "method": {"name": "r²SCAN", "program": "The DFT code and BoltzTraP2 26.3.1", "known_error": "In our tests on 28 metals, its plasma frequencies missed the measured ones by 13% in the median and were mostly too high, most of all in the magnets Fe and FeSn, at 1.7 and 2.6 times the measured."}, "notes": ["BoltzTraP2 interpolated the bands from 210 irreducible k-points. The sums over the Fermi surface are at 300 K, without spin–orbit coupling. The plasma frequency is Drude's, unscreened. All electrons are taken to have one mean free path λ, which isn't calculated. Correlations that make electrons heavier are left out.", "The remaining notes are on the crystal's structure and ground state.", "A real form can lie above another if it is made at high pressure or temperature. DFT can also misrank two forms, as r²SCAN puts rutile above anatase, and hcp Co above bcc."], "structure": {"cell": {"a": 3.958, "c": 12.758}, "sites": [["Ba", "2a", 0, 0, 0], ["Ir", "4d", 0, 0.5, 0.25], ["P", "4e", 0, 0, 0.3504]], "relaxed_in": "r²SCAN", "starting_structure": "a measured one from the Crystallography Open Database"}, "values": {"plasma_frequency_eV": 4.34, "rms_fermi_velocity_1e5_m_per_s": 5.45, "resistivity_times_mean_free_path_1e-16_ohm_m2": 15.1, "lowest_plasma_frequency_eV": 4.15, "highest_plasma_frequency_eV": 4.43, "resistivity_times_mean_free_path_along_best_axis_1e-16_ohm_m2": 14.4, "resistivity_times_mean_free_path_along_worst_axis_1e-16_ohm_m2": 16.6}, "ground_state": {"method": "r²SCAN", "program": "dft", "energy_above_hull_meV_per_atom": 28, "magnetic_order": "none"}, "notes_on_the_results": {"notes": ["The plasma frequency is 4.43 eV in the ab plane and 4.15 along c, with a root mean square of 4.34.", "The resistivity times λ is 14.4 × 10⁻¹⁶ Ω m² in the ab plane and 16.6 along c, with a harmonic mean of 15.1.", "The remaining notes are on the crystal's structure and ground state.", "The crystal lies 28 meV per atom above another structure of this formula, one from Alexandria in space group C2/c."]}, "run_times": {"this_property": ["r²SCAN single point with band energies, 3 runs (5 atoms, 512 k-points): from 8 s (bands at 87 k-points) to 19 s (bands at 320 k-points) on 4 vCPUs (AMD EPYC), summing to 36 s.", "BoltzTraP2, band interpolation and Boltzmann transport, 2 runs (5 atoms, 2 bands): 4 s (87 irreducible k-points) and 5 s (210 irreducible k-points) on 4 vCPUs (Intel Xeon).", "Together these used 3.0 vCPU-minutes."]}}